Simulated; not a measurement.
{"formula": "SrAs", "space_group": "P-62m", "property": "point defect", "of": {"defect": "Te on As's site", "site": ["As", "4h", "1/3", "2/3", 0.2076]}, "method": {"name": "HSE06 supercell at one k-point, with the atoms held where r²SCAN+rVV10 left them after a search in PBEsol, and corrected for its size", "program": "VASP 6.6.1, with our DFT code for the band gap and the permittivities, and pydefect 0.10.1 for the correction", "known_error": "Twenty donors' levels were 0.13 eV from measured ones on average, but the eight deeper than 0.1 eV were 0.3 off and the worst 1.2."}, "notes": ["Charges from +1 to −1 were calculated, in a supercell of 48 atoms whose images lie 10.3 Å apart. There, at one mean-value k-point, away from Γ, VASP relaxed eleven defect structures with PBEsol, and then, with r²SCAN+rVV10, the best at each charge that the defect held. A relaxation stops, often at its first step in the second functional, once it is predicted to gain under 4 meV more in the first or 8 meV in the second, and that gain is counted. One that runs out of steps may have up to 50 meV left. The size correction (after Kumagai and Oba) uses a static permittivity of 9.4 to 15.6 by axis. Of two sites it is on the one that is lowest at a charge of +1, by 0.10 eV in PBEsol. Its other charges were started only there, and on another site its levels may differ.", "Only the nearest neighbours are listed, so longer bonds may be left out."], "caution": "Some of these results are doubtful; see the notes after them.", "values": {"host_band_gap_eV": 0.65, "stable_charges": null, "transition_levels": [{"charges": "+1/-1", "above_valence_band_eV": null, "below_conduction_band_eV": null}]}, "structure": {"cell": {"a": 8.268, "c": 6.188}, "sites": [["Sr", "3f", 0.3116, 0, 0], ["Sr", "3g", 0.646, 0, 0.5], ["As", "2e", 0, 0, 0.298], ["As", "4h", "1/3", "2/3", 0.2076]], "relaxed_in": "r²SCAN+rVV10", "starting_structure": "a calculated one from the Materials Project"}, "ground_state": {"method": "r²SCAN+rVV10", "program": "our DFT code", "energy_above_hull_meV_per_atom": 0, "magnetic_order": "none"}, "notes_on_the_results": {"notes": ["VASP then ran HSE06 on two of the defect's structures and on the perfect cell, with the atoms held. Those are the states that were stable in r²SCAN or might become so, and the hybrid hasn't tested any other charge. The valence-band top is the perfect cell's highest level, moved by r²SCAN's step from its k-point to the true top, and the gap of 0.7 eV is HSE06's by our DFT code.", "As the Fermi level rises through the gap, the defect's charge seems to go from +1 to −1. (+1/−1) isn't settled: at a charge of 0, its hole might trap itself in so polar a crystal, and no distortion that would trap it was calculated. Whatever that state's energy, the charges +1 and −1 cross 0.23 eV above the valence-band top and 0.42 eV below the conduction-band bottom, so the acceptor level is at least that deep. The charge of +1 may not be stable at all, since the state at a charge of 0 may lie lower.", "Counting from the valence-band top, the study from r²SCAN+rVV10's energies, in the same gap, has (+1/−1) unsettled at 0.15 eV.", "At a charge of +1, it has 1 As at 2.64 Å and 3 Sr at 3.24 to 3.27 Å, where As had 1 As at 2.57 Å and 3 Sr at 3.13 Å. At a charge of −1, it has 6 Sr at 3.18 to 3.21 Å and 2 As at 3.22 Å, where As had 1 As at 2.57 Å and 6 Sr at 3.13 to 3.23 Å, and lies 0.3 Å off the site.", "Not every starting structure settled in the search for a distortion that traps an electron at a charge of +1, so a lower state at a charge of 0 may have been missed.", "The remaining notes are on the crystal's structure and ground state.", "In r²SCAN+rVV10, a gap as narrow as this crystal's is often half the real one, or less."]}, "run_times": {"this_property": ["Our DFT code, r²SCAN single point, 2 runs (12 atoms): 14 s (36 k-points) and 22 s (150 k-points) on 4 vCPUs (AMD EPYC).", "Our DFT code, r²SCAN single point with band energies (12 atoms, 80 k-points, bands at 64 k-points): 15 s on 16 vCPUs (AMD EPYC).", "Our DFT code, r²SCAN single point with band energies, 3 runs (12 atoms, 80 k-points): from 16 s (bands at 6 k-points) to 21 s (bands at 12 k-points) on 4 vCPUs (AMD EPYC), summing to 54 s.", "Our DFT code, HSE06 single point with band energies (12 atoms, 80 k-points, bands at 1 k-point): 72 s on 16 vCPUs (AMD EPYC).", "Our DFT code, r²SCAN DFPT Γ-point phonons, permittivity and Born charges with their ground state (12 atoms, 80 k-points, 252-point k-mesh for the density and further k-points of its own for the field's response): 2.8 min on 16 vCPUs (AMD EPYC).", "pydefect, finite-size charge corrections, 15 runs: 2 to 4 s each on 4 vCPUs, summing to 38 s.", "Its runs, timed or not, include those on the perfect crystal, and the semilocal search for the defect's structures."]}}